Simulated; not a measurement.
{"material": "I4/mmm Pt₂Si(101) on P4₂/mnm Ti₂N(110)", "family": "joints between two conductors", "design": {"substrate": "Ti2N", "film": "Pt2Si", "fit": 1}, "method": "One abrupt interface between two stoichiometric slabs in vacuum, at 0 K, with the film strained to the substrate. Indices are on the axes of each space group's standard setting. Each crystal was relaxed beforehand in r²SCAN+rVV10 in VASP. The learned potential PET-MAD ranked its faces and endings, and with D3 chose the arrangement, and but for magnetic metals and some other magnets set the film's thinning and inner displacements and each slab's far face, which DFT holds as they are. r²SCAN+rVV10 in our DFT code (PAW, 480 eV, dipole correction) relaxed up to 6 Å on each side of the interface, and the same atoms of each slab alone, for up to three pairs of endings. The values are those of the pair with the highest work of separation less the cost of its two cuts, which is the potential's less what the bare slabs gain in DFT.", "check_against_measurements": {"summary": "The works were compared with published values for 30 pairs. The 6 pairs of solid elements, whose values rest on estimated surface energies, were 0.27 J/m² off (root mean square), but the 24 of a metal on a carbide, nitride or boride, mostly measured as liquid drops and then raised by 28% (the median by which the solid metals' calculated surface energies exceed their liquids' measured surface tensions), were 1.3 J/m² too high on average, and their differences hardly beat predicting none (1.15 against 1.26 J/m²). The work functions of 41 faces, nearly all of elements, were 0.31 eV off, and 0.11 eV too low on average. Works between other compounds, and the distance, are unchecked. About a fifth of the library was added after this comparison: most of its magnets, ordered alloys and semimetals, every crystal of over 24 atoms, and those with Pr, Nd or a noble gas.", "properties": {"work of separation": {"bar": "missed, with an error in a change of 1.18 J/m², against a bar of 0.45 and 1.44 for predicting no change", "least_change_taken_as_resolved": "1.45 J/m²"}, "contact potential": {"bar": "missed, with an error in a change of 0.41 eV, against a bar of 0.30 and 0.82 for predicting no change", "least_change_taken_as_resolved": "0.45 eV"}}}, "warnings": ["Nothing tests how far the two crystals would react in time, or whether this interface could be grown. Other faces, endings or oxygen contents can give very different values."], "caution": "Some of these results are doubtful; see the notes after them.", "substrate": {"formula": "Ti2N", "space_group": "P4_2/mnm", "lattice_lengths_A": [4.933, 4.933, 3.024], "face": "(110)", "cells_in_the_ending": 1, "outer_planes_before_relaxing": "Ti, Ti at 0.7 Å, Ti₂N₂ at 2.1 Å", "on_the_relaxed_bare_face": "each element's outermost atom lies at a depth of 0.0 Å for Ti and 1.8 Å for N", "bare_work_function_eV": 3.39}, "film": {"formula": "Pt2Si", "space_group": "I4/mmm", "lattice_lengths_A": [3.938, 3.938, 5.954], "face": "(101)", "cells_in_the_ending": 1, "outer_planes_before_relaxing": "Pt, Si at 0.8 Å, Pt at 1.6 Å", "on_the_relaxed_bare_face": "each element's outermost atom lies at a depth of 0.0 Å for Pt and 0.5 Å for Si", "note": "The lattice lengths are the unstrained crystal's, and the bare levels the strained film's.", "bare_work_function_eV": 5.0}, "fit": "6 cells of Pt₂Si(101) on 4 of Ti₂N(110), with [1-3-1] along [1-10], in 84.4 Å² and 168 atoms; the film is strained by +2.3% and −2.2% in the plane and +0.0% along its normal", "values": {"work_of_separation_J_per_m2": 4.48, "shortest_distance_across_A": 2.49, "contact_potential_eV": 1.61}, "standard_errors": {}, "definitions": {"work_of_separation_J_per_m2": "The energy to part the interface into two relaxed slabs, with the film still strained.", "shortest_distance_across_A": "The shortest distance between an atom of the substrate and one of the film.", "contact_potential_eV": "The film's work function less the substrate's, on the bare faces that join."}, "search": ["the learned potential PET-MAD, with D3's dispersion, relaxed 30 placings of 3 pairs of endings, and has a work of separation of 4.92 J/m² for this one", "Ti₂N ends, before relaxing and in one cell of its face, in Ti, Ti at 0.7 Å, Ti₂N₂ at 2.1 Å", "Pt₂Si ends, before relaxing and in one cell of its face, in Pt, Si at 0.8 Å, Pt at 1.6 Å"], "other_endings": ["in the same DFT with Ti₂N ending in Ti, Ti₂N₂ at 1.4 Å, Ti at 2.8 Å, which ranks 0.74 J/m² behind: contact potential +1.32 eV and work of separation 3.67 J/m², with a bare work function of 3.68 eV for Ti₂N and Pt–Ti nearest across (its joined cell's furthest atom, of Pt, moved 0.39 Å)"], "bonding": "shortest distance across 2.49 Å (Pt–Ti, the film's atom first); contacts within 1.17 times their covalent radii and 0.7 Å of both atoms' shortest: Pt–Ti 40.3 per nm² at 2.49–3.28 Å, Si–Ti 7.1 per nm² at 2.65–2.92 Å", "structure": {"cell_A": [[0.0, 6.977, 0.0], [-12.094, 0.0, 0.0], [0.0, 0.0, 38.4]], "symbols": "Ti Ti N N Ti Ti Ti Ti N N Ti Ti Ti Ti N N Ti Ti Ti Ti N N Ti Ti Ti Ti N N Ti Ti Ti Ti N N Ti Ti Ti Ti N N Ti Ti Ti Ti N N Ti Ti Ti Ti N N Ti Ti Ti Ti N N Ti Ti Ti Ti N N Ti Ti Ti Ti N N Ti Ti Ti Ti N N Ti Ti Ti Ti N N Ti Ti Ti Ti N N Ti Ti Ti Ti N N Ti Ti Pt Si Pt Pt Si Pt Pt Si Pt Pt Si Pt Pt Si Pt Pt Si Pt Pt Si Pt Pt Si Pt Pt Si Pt Pt Si Pt Pt Si Pt Pt Si Pt Pt Si Pt Pt Si Pt Pt Si Pt Pt Si Pt Pt Si Pt Pt Si Pt Pt Si Pt Pt Si Pt Pt Si Pt Pt Si Pt Pt Si Pt Pt Si Pt", "substrate_atoms": 96, "positions_from_the_learned_potential_A": [[-7.56, 5.56, 6.88], [-7.56, 1.41, 6.88], [-9.07, 6.97, 6.66], [-7.56, 3.48, 6.86], [-9.07, 3.49, 8.13], [-9.07, 6.97, 8.82], [-7.56, 2.07, 10.24], [-7.56, 4.9, 10.24], [-9.07, 3.49, 10.21], [-7.56, 6.97, 10.24], [-9.07, 0.0, 11.63], [-9.07, 3.49, 12.28], [-7.56, 5.56, 13.7], [-7.56, 1.42, 13.7], [-9.07, 0.0, 13.7], [-7.56, 3.49, 13.7], [-9.07, 3.48, 15.08], [-9.07, 0.04, 15.77], [-7.56, 2.1, 17.14], [-7.56, 4.96, 17.05], [-9.07, 3.52, 17.09], [-7.56, 0.05, 17.26], [-9.09, 6.83, 18.62], [-9.12, 3.86, 19.05], [-4.54, 5.56, 6.88], [-4.54, 1.41, 6.88], [-6.05, 6.97, 6.66], [-4.54, 3.48, 6.86], [-6.05, 3.49, 8.13], [-6.05, 6.97, 8.82], [-4.54, 2.07, 10.24], [-4.54, 4.9, 10.24], [-6.05, 3.49, 10.21], [-4.54, 6.97, 10.24], [-6.05, 0.0, 11.63], [-6.05, 3.49, 12.28], [-4.54, 5.56, 13.7], [-4.54, 1.42, 13.7], [-6.05, 0.0, 13.7], [-4.54, 3.49, 13.7], [-6.04, 3.49, 15.08], [-6.05, 0.04, 15.77], [-4.55, 2.09, 17.16], [-4.48, 4.93, 17.12], [-6.05, 3.51, 17.08], [-4.53, 0.02, 17.21], [-6.03, 6.85, 18.61], [-6.01, 3.82, 19.04], [-1.51, 5.56, 6.88], [-1.51, 1.41, 6.88], [-3.03, 6.97, 6.66], [-1.51, 3.48, 6.86], [-3.02, 3.49, 8.13], [-3.02, 6.97, 8.82], [-1.51, 2.07, 10.24], [-1.51, 4.9, 10.24], [-3.02, 3.49, 10.21], [-1.51, 6.97, 10.24], [-3.02, 0.0, 11.63], [-3.02, 3.49, 12.28], [-1.51, 5.56, 13.7], [-1.51, 1.42, 13.7], [-3.02, 0.0, 13.7], [-1.51, 3.49, 13.7], [-3.02, 3.49, 15.1], [-3.02, 0.0, 15.77], [-1.51, 2.06, 17.14], [-1.51, 4.89, 17.14], [-3.01, 3.49, 17.16], [-1.51, 6.95, 17.26], [-3.04, 0.14, 18.62], [-3.02, 3.28, 19.2], [-10.58, 5.56, 6.88], [-10.58, 1.41, 6.88], [-0.0, 6.97, 6.66], [-10.58, 3.48, 6.86], [-0.0, 3.49, 8.13], [-0.0, 6.97, 8.82], [-10.58, 2.07, 10.24], [-10.58, 4.9, 10.24], [-0.0, 3.49, 10.21], [-10.58, 6.97, 10.24], [0.0, 0.0, 11.63], [0.0, 3.49, 12.28], [-10.58, 5.56, 13.7], [-10.58, 1.42, 13.7], [0.0, 0.0, 13.7], [-10.58, 3.49, 13.7], [-0.0, 3.49, 15.1], [-0.0, 0.0, 15.78], [-10.56, 2.09, 17.16], [-10.63, 4.93, 17.11], [-0.01, 3.49, 17.15], [-10.58, 0.01, 17.22], [-12.07, 0.12, 18.63], [-12.09, 3.27, 19.19], [-7.34, 3.11, 31.74], [-9.36, 4.27, 31.26], [-7.34, 5.43, 30.3], [-9.36, 4.27, 28.72], [-7.36, 5.42, 27.9], [-7.36, 3.1, 27.09], [-7.47, 5.36, 25.45], [-7.47, 3.04, 24.57], [-9.49, 4.18, 23.94], [-7.55, 2.85, 20.93], [-7.49, 0.62, 21.39], [-7.54, 5.51, 20.34], [-11.37, 3.11, 31.74], [-1.29, 4.27, 31.26], [-11.37, 5.43, 30.3], [-1.3, 4.27, 28.72], [-11.39, 5.42, 27.9], [-11.39, 3.1, 27.09], [-11.5, 5.36, 25.45], [-11.53, 3.03, 24.61], [-1.44, 4.14, 23.78], [-11.55, 2.98, 22.12], [-11.59, 0.56, 21.42], [-11.08, 5.31, 20.24], [-9.36, 6.6, 31.74], [-11.37, 0.78, 31.26], [-9.35, 1.95, 30.3], [-11.38, 0.78, 28.72], [-9.37, 1.93, 27.9], [-9.38, 6.58, 27.09], [-9.49, 1.87, 25.45], [-9.48, 6.54, 24.64], [-11.52, 0.7, 23.84], [-9.5, 6.53, 22.22], [-9.44, 4.12, 21.65], [-9.95, 1.68, 20.09], [-3.31, 3.11, 31.74], [-5.32, 4.27, 31.26], [-3.31, 5.43, 30.3], [-5.33, 4.27, 28.72], [-3.33, 5.42, 27.9], [-3.33, 3.1, 27.09], [-3.44, 5.36, 25.45], [-3.42, 3.02, 24.61], [-5.46, 4.18, 23.94], [-3.47, 2.97, 22.12], [-3.47, 0.52, 21.41], [-4.1, 5.33, 20.15], [-1.29, 6.6, 31.74], [-3.31, 0.78, 31.26], [-1.29, 1.95, 30.3], [-3.31, 0.78, 28.72], [-1.31, 1.93, 27.9], [-1.31, 6.58, 27.09], [-1.42, 1.87, 25.45], [-1.42, 6.48, 24.6], [-3.44, 0.68, 23.83], [-1.46, 6.31, 22.13], [-1.46, 4.09, 21.26], [-1.5, 1.45, 20.35], [-5.32, 6.6, 31.74], [-7.34, 0.78, 31.26], [-5.32, 1.95, 30.3], [-7.35, 0.78, 28.72], [-5.34, 1.93, 27.9], [-5.34, 6.58, 27.09], [-5.45, 1.87, 25.45], [-5.47, 6.54, 24.64], [-7.49, 0.76, 23.81], [-5.53, 6.49, 22.23], [-5.6, 4.05, 21.64], [-5.14, 1.66, 20.13]], "relaxed_positions_A": [[-7.56, 5.56, 6.88], [-7.56, 1.41, 6.88], [-9.07, 6.97, 6.66], [-7.56, 3.48, 6.86], [-9.07, 3.49, 8.13], [-9.07, 6.97, 8.82], [-7.56, 2.07, 10.24], [-7.56, 4.9, 10.24], [-9.07, 3.49, 10.21], [-7.56, 6.97, 10.24], [-9.07, 0.0, 11.63], [-9.07, 3.49, 12.28], [-7.56, 5.56, 13.7], [-7.56, 1.42, 13.7], [-9.07, 0.0, 13.7], [-7.56, 3.49, 13.7], [-9.07, 3.47, 15.11], [-9.06, 0.04, 15.77], [-7.56, 2.11, 17.19], [-7.56, 4.96, 17.07], [-9.07, 3.5, 17.13], [-7.56, 0.06, 17.27], [-9.1, 6.83, 18.62], [-9.14, 3.85, 19.08], [-4.54, 5.56, 6.88], [-4.54, 1.41, 6.88], [-6.05, 6.97, 6.66], [-4.54, 3.48, 6.86], [-6.05, 3.49, 8.13], [-6.05, 6.97, 8.82], [-4.54, 2.07, 10.24], [-4.54, 4.9, 10.24], [-6.05, 3.49, 10.21], [-4.54, 6.97, 10.24], [-6.05, 0.0, 11.63], [-6.05, 3.49, 12.28], [-4.54, 5.56, 13.7], [-4.54, 1.42, 13.7], [-6.05, 0.0, 13.7], [-4.54, 3.49, 13.7], [-6.04, 3.47, 15.11], [-6.06, 0.04, 15.77], [-4.53, 2.07, 17.18], [-4.51, 4.92, 17.11], [-6.04, 3.5, 17.13], [-4.54, -0.0, 17.2], [-6.01, 6.84, 18.62], [-5.97, 3.84, 19.08], [-1.51, 5.56, 6.88], [-1.51, 1.41, 6.88], [-3.03, 6.97, 6.66], [-1.51, 3.48, 6.86], [-3.02, 3.49, 8.13], [-3.02, 6.97, 8.82], [-1.51, 2.07, 10.24], [-1.51, 4.9, 10.24], [-3.02, 3.49, 10.21], [-1.51, 6.97, 10.24], [-3.02, 0.0, 11.63], [-3.02, 3.49, 12.28], [-1.51, 5.56, 13.7], [-1.51, 1.42, 13.7], [-3.02, 0.0, 13.7], [-1.51, 3.49, 13.7], [-3.02, 3.48, 15.12], [-3.01, -0.0, 15.77], [-1.51, 2.03, 17.16], [-1.51, 4.86, 17.14], [-3.01, 3.48, 17.18], [-1.51, 6.92, 17.26], [-3.05, 0.1, 18.62], [-2.99, 3.28, 19.21], [-10.58, 5.56, 6.88], [-10.58, 1.41, 6.88], [-0.0, 6.97, 6.66], [-10.58, 3.48, 6.86], [0.0, 3.49, 8.13], [-0.0, 6.97, 8.82], [-10.58, 2.07, 10.24], [-10.58, 4.9, 10.24], [-0.0, 3.49, 10.21], [-10.58, 6.97, 10.24], [0.0, 0.0, 11.63], [0.0, 3.49, 12.28], [-10.58, 5.56, 13.7], [-10.58, 1.42, 13.7], [0.0, 0.0, 13.7], [-10.58, 3.49, 13.7], [-0.0, 3.48, 15.12], [-0.01, -0.0, 15.77], [-10.59, 2.07, 17.18], [-10.61, 4.92, 17.12], [-0.01, 3.48, 17.18], [-10.58, -0.0, 17.2], [-12.06, 0.09, 18.62], [-12.11, 3.28, 19.21], [-7.36, 3.15, 31.78], [-9.38, 4.31, 31.3], [-7.36, 5.47, 30.34], [-9.38, 4.31, 28.76], [-7.38, 5.46, 27.94], [-7.38, 3.13, 27.13], [-7.49, 5.4, 25.49], [-7.5, 3.08, 24.54], [-9.52, 4.23, 23.98], [-7.55, 2.81, 20.86], [-7.51, 0.61, 21.43], [-7.55, 5.52, 20.3], [-11.39, 3.15, 31.78], [-1.31, 4.31, 31.3], [-11.39, 5.47, 30.34], [-1.32, 4.31, 28.76], [-11.41, 5.46, 27.94], [-11.41, 3.13, 27.13], [-11.52, 5.4, 25.49], [-11.54, 3.07, 24.63], [-1.46, 4.19, 23.81], [-11.58, 3.01, 22.12], [-11.6, 0.59, 21.46], [-11.07, 5.29, 20.26], [-9.38, 6.64, 31.78], [-11.39, 0.82, 31.3], [-9.38, 1.99, 30.34], [-11.4, 0.82, 28.76], [-9.39, 1.97, 27.94], [-9.4, 6.62, 27.13], [-9.51, 1.91, 25.49], [-9.5, 6.58, 24.67], [-11.54, 0.74, 23.86], [-9.52, 6.55, 22.24], [-9.41, 4.1, 21.7], [-9.99, 1.67, 20.09], [-3.33, 3.15, 31.78], [-5.35, 4.31, 31.3], [-3.33, 5.47, 30.34], [-5.35, 4.31, 28.76], [-3.35, 5.46, 27.94], [-3.35, 3.13, 27.13], [-3.46, 5.4, 25.49], [-3.44, 3.05, 24.63], [-5.47, 4.22, 23.98], [-3.47, 2.99, 22.12], [-3.47, 0.56, 21.46], [-4.05, 5.3, 20.22], [-1.32, 6.64, 31.78], [-3.33, 0.82, 31.3], [-1.31, 1.99, 30.34], [-3.34, 0.82, 28.76], [-1.33, 1.97, 27.94], [-1.34, 6.62, 27.13], [-1.45, 1.91, 25.49], [-1.44, 6.52, 24.63], [-3.46, 0.72, 23.86], [-1.47, 6.36, 22.15], [-1.49, 4.18, 21.24], [-1.5, 1.4, 20.27], [-5.35, 6.64, 31.78], [-7.36, 0.82, 31.3], [-5.34, 1.99, 30.34], [-7.37, 0.82, 28.76], [-5.36, 1.97, 27.94], [-5.37, 6.62, 27.13], [-5.48, 1.91, 25.49], [-5.5, 6.58, 24.67], [-7.5, 0.79, 23.85], [-5.53, 6.52, 22.25], [-5.64, 4.06, 21.7], [-5.09, 1.65, 20.09]], "largest_force_eV_per_A": 0.073}, "notes_on_the_results": {"warnings": ["The joined cell has rearranged, moving an atom of Pt in Pt₂Si by 1.4 Å, and another search could end elsewhere."]}, "run_times": ["structure search with the learned potential PET-MAD and D3 (168 atoms): 332 s on 16 vCPUs (AMD EPYC).", "r²SCAN+rVV10 relaxation of a slab in our DFT code, 5 runs (72 to 168 atoms): 65 to 550 s each on 16 vCPUs (AMD EPYC, Intel Xeon).", "r²SCAN+rVV10 single point of a slab in our DFT code, 2 runs (168 atoms): 334 to 457 s each on 60 vCPUs (Intel Xeon).", "r²SCAN+rVV10 single point of a slab in our DFT code, 3 runs (72 to 96 atoms): 154 to 204 s each on 16 vCPUs (AMD EPYC, Intel Xeon)."]}